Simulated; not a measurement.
{"formula": "K3NaTl2Cl6", "space_group": "C2/m", "property": "refractive index and optical absorption", "method": {"name": "r²SCAN+rVV10 by independent particles, moved to HSE06's gap, without excitons, local fields, phonons or spin–orbit coupling", "program": "dft", "known_error": "In our tests on 54 crystals with direct gaps over 1.2 eV, it missed the refractive index measured below the gap by 3% on average, while Abbe numbers were about a quarter too high, and absorption near the edge was often only half the measured."}, "notes": ["If p, d or f levels of Tl form a band edge, spin–orbit coupling mixes them, which can brighten a weak or forbidden transition, though not one that parity forbids, and can shrink the spread between polarisations.", "The onsets share the error of HSE06's gap. In our tests on ten halides of Tl or Pb, HSE06 without spin–orbit coupling missed the measured gap by 0.3 eV on average, either way.", "In our tests on five halides of Tl or Pb, HSE06's gap with the coupling was 0.4 to 1.0 eV narrower than the measured one.", "Coordinates of k are in the reciprocal axes of the conventional cell.", "The remaining notes are on the crystal's structure and ground state.", "Without spin–orbit coupling, the gap in r²SCAN+rVV10 of a halide of Tl or Pb is typically about 10% too narrow.", "With spin–orbit coupling a gap in r²SCAN+rVV10 is usually too narrow, so it needn't be nearer the real one than the gap without."], "caution": "Some of these results are doubtful; see the notes after them.", "values": {"refractive_index_at_long_wavelengths": 1.74, "electronic_permittivity": 3.04, "refractive_index_at_589_nm": 1.78, "refractive_index_at_589_nm_by_polarisation": {"nearly perpendicular to the ab plane": 1.78, "along b": 1.79, "at 7° from a": 1.79}, "birefringence_at_long_wavelengths": 0.01, "birefringence_at_589_nm": 0.01, "abbe_number": 29, "onset_of_direct_absorption_at_1_per_μm_eV": 4.91, "onset_above_band_gap_eV": 0.11, "onset_of_direct_absorption_at_10_per_μm_eV": 5.34, "direct_absorption_at_589_nm_per_μm": 0, "efficiency_of_an_ideal_solar_cell_0.5_μm_thick_by_direct_absorption_percent": 0.0}, "structure": {"cell": {"a": 7.636, "b": 13.194, "c": 7.496, "beta": 109.92}, "sites": [["K", "2a", 0, 0, 0], ["K", "4g", 0, 0.3271, 0], ["Na", "2d", 0, 0.5, 0.5], ["Tl", "4h", 0, 0.1645, 0.5], ["Cl", "4i", 0.2742, 0, 0.7468], ["Cl", "8j", 0.2367, 0.3448, 0.7457]], "relaxed_in": "r²SCAN+rVV10", "starting_structure": "a calculated one from the Alexandria database"}, "ground_state": {"method": "r²SCAN+rVV10", "program": "dft", "energy_above_hull_meV_per_atom": 32, "magnetic_order": "none"}, "notes_on_the_results": {"notes": ["Every transition is moved up by 0.61 eV, which makes the least direct gap 4.81 eV, as in HSE06. That is also its band gap, to within 0.02 eV.", "The transition across r²SCAN+rVV10's least direct gap, at the zone-boundary point k = (0, 0, 0.5), is forbidden or nearly so: its Kane energy 2|p|²/m is under 0.01 eV. The first transition at that point whose mean Kane energy is 1 eV or more lies 0.05 eV higher.", "Some polarisation reaches 1 per μm at 4.86 eV, and at 5.28 eV all of them do, a spread of 0.42 eV. The first polarisation lies perpendicular to the ab plane and the last along a, 89° apart.", "Up to 12 eV, the mean ε₂, smoothed by 0.1 eV, has peaks of 2.4 at 5.8 eV, 5.1 at 6.8 eV and 3.4 at 9.5 eV.", "Spin–orbit coupling, which is left out, narrows the least direct gap by 0.19 eV, and may move the onsets by as much."]}, "run_times": {"this_property": ["HSE06 single point with band energies (12 atoms, 20 k-points, bands at 4 k-points): 31 s on 16 vCPUs (Intel Xeon).", "r²SCAN+rVV10 single point with independent-particle optics (12 atoms, 60 k-points, 115 bands, k·p interpolation between the k-points): 91 s on 4 vCPUs (Intel Xeon).", "r²SCAN+rVV10 single point with independent-particle optics (12 atoms, 60 k-points, 1 k-point for the optics, 31 empty bands): 55 s on 4 vCPUs (Intel Xeon).", "Together these used 18 vCPU-minutes."]}}